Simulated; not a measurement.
{"film": "amorphous In–Ga–Zn oxide (In:Ga:Zn = 1:4:1)", "defect": "an oxygen vacancy", "method": "Plane-wave PAW DFT in VASP 6.6.1, with the potentials In_d, Ga_d_GW, Zn, O and H, at 450 eV, in a periodic amorphous cell of about 72 metal atoms, made self-consistent at the one k-point (¼, ¼, ¼). Each run begins with a rough one in PBEsol, which in a charged cell gives a BRMIX warning, as it starts from neutral atoms. Every run is a single point at a structure that r²SCAN relaxed in our DFT code, in a cell that a learned potential had quenched. A defect's structure is a minimum from a search about one site. It needn't be the lowest there, nor its charge the stable one. The cell has one defect for about 100 O, and a uniform background cancels any charge. Its O are matched to the perfect film's by the least movement, which also names any vacant site, and a distance from the defect is from the nearest of that site and its H. The O K edge is the absorption of X-rays by one O's 1s electron, in the dipole approximation, as the mean of three polarisations. The cell is made self-consistent, without spin, with a whole 1s electron or half of one taken from that O and from the cell, in the meta-GGA r²SCAN or LAK. With that density held, the empty levels are found at four special k-points. A line's energy is its level, plus the cost in total energy of the whole hole in the same functional, plus one constant for each method, which puts crystalline ZnO's highest peak at 537.6 eV, the median of seven published spectra, which span 1.1 eV. Lines are Gaussians, 1 eV wide at half height, and there are no vibrations or excitations of a second electron. Everything is for 528 to 548 eV. The edge is where the cross-section first reaches 0.25 Mb, the mean energy is weighted by it, and a peak is a maximum that stands out by 3% of the highest. An initial-state shift is the depth of r²SCAN's 1s level with no hole, less the mean in the perfect cell. For that, the levels of the half of the atoms that lie furthest from the defect are aligned with the perfect cell's. The O is the hydroxyl's, or at a vacancy the one within 4 Å whose level the vacancy changes most, up or down. It's compared with the O at the same site of the perfect film. A film's spectrum would be the mean over all its O. In, Ga and Zn count as bonded to O within 2.65, 2.35 and 2.5 Å, and to H within 2.45, 2.2 and 2.25, and H to O within 1.3.", "film's_making": "The film is modelled by 8 cubic, periodic and stoichiometric cells of 174 atoms, with no surface and no hydrogen of their own. A learned potential cooled each from a melt, at 10 K/ps from 1,900 to 700 K, at no pressure. r²SCAN relaxed the cells to zero pressure, though a cube keeps a shear stress of about 1 GPa, and aged them: it put a vacancy (neutral, and +2) or a proton at each O, or a hydride beside each metal atom, relaxed, undid that and relaxed again, and kept any form that was over 0.04 eV lower with no O–O or metal–metal bond. A wider search can still find lower ones. A sputtered or ALD film isn't made so, and its structure may differ.", "known_errors": "At three sites in r²SCAN with a whole hole, a 3×3×3 mesh in place of the four k-points changed the cross-section by 1% on average, and moved the edge and peaks by at most 0.1 eV, though a faint peak can come or go. No larger cell was tried, and no second code has repeated a spectrum.", "lab_check": "Six measured peaks of crystalline β-Ga₂O₃, In₂O₃ and Mg(OH)₂ were compared with our nearest ones. On the scale that we had fixed beforehand, from the highest peaks of ZnO and MgO, r²SCAN's with a whole hole were 1.0 eV off on average, or 30% of the peaks' spacing, which misses our bar of 15%. That matched different peaks of MgO, so after seeing the spectra we set the scale here on ZnO alone. On it the miss is 0.5 eV (15%) with a whole hole in either functional, which is no fresh test. Half a hole does as well on the oxides, but gives no separate first peak in the hydroxide. The heights weren't checked, and we found no measured spectrum of a film like these or of a defect.", "series": "O K edges: oxygen vacancies in amorphous In–Ga–Zn oxide (In:Ga:Zn = 1:4:1)", "cell": {"name": "cell 1, site 158", "atoms_with_no_defect": "In12 Ga48 Zn12 O102", "side_Å": 12.91, "film's_density_g/cm³": 5.53}, "charge": "0", "metals_about_the_vacant_site_in_the_perfect_film": "InGa2", "atoms_within_4_Å_of_the_defect_or_described_below,_by_their_numbers_in_this_cell,_xyz_in_Å": "the vacant site: 0.00 0.00 0.00; Ga 25: 1.16 0.32 -0.53; Ga 55: -1.42 -0.26 -0.82; O 115: -1.97 -0.97 1.11; In 1: -0.62 -0.08 2.47; O 146: 2.51 -0.37 0.63; O 85: 2.16 1.96 -0.07; O 82: -0.50 2.86 0.37; O 141: 1.79 0.33 -2.33; O 145: 0.97 1.27 2.56; O 132: -2.86 1.01 -0.26; O 110: -1.95 -2.02 -1.34; Ga 45: 1.08 2.64 1.30; O 113: -1.83 0.54 -2.58; O 83: 0.65 -1.71 2.68; O 172: 0.82 -2.69 -1.72; Ga 53: -2.23 2.42 0.78; Ga 51: 2.31 -1.67 1.87; O 134: -2.14 1.45 2.40; Ga 16: 1.78 -1.50 -2.83; Ga 36: -3.67 0.00 1.32; O 159: -0.03 -1.37 -3.71", "O": "atom 141", "is": "the most changed O within 4 Å", "neighbours_(and_how_many_O_each_metal_has)": "Ga at 1.84 Å (4 O), Ga at 1.90 Å (5 O), Ga at 1.91 Å (3 O)", "from_the_defect_Å": 2.96, "in_the_perfect_film": "Ga at 1.85 Å (4 O), Ga at 1.85 Å (4 O), Ga at 1.92 Å (5 O)", "moved_from_there_Å": 0.03, "initial-state_shift_in_r²SCAN_eV": 0.22, "of_which_the_change_from_the_perfect_film_eV": -0.31, "absorption_in_the_perfect_film": {"cross-section_in_Mb_at_every_0.5_eV_from_528_eV": {"r²SCAN, whole hole": "0.00 0.00 0.00 0.00 0.00 0.00 0.00 0.00 0.01 0.05 0.14 0.32 0.66 1.02 1.14 1.17 1.18 1.22 1.20 1.04 0.85 0.79 0.76 0.66 0.58 0.57 0.52 0.44 0.41 0.40 0.38 0.35 0.32 0.31 0.31 0.32 0.31 0.32 0.34 0.36 0.37", "r²SCAN, half a hole": "0.00 0.00 0.00 0.00 0.00 0.00 0.00 0.01 0.03 0.06 0.12 0.22 0.41 0.61 0.82 1.00 1.17 1.31 1.39 1.33 1.13 1.03 1.00 0.95 0.87 0.80 0.72 0.61 0.55 0.54 0.51 0.47 0.42 0.38 0.38 0.37 0.36 0.38 0.40 0.42 0.41", "LAK, whole hole": "0.00 0.00 0.00 0.00 0.00 0.00 0.00 0.00 0.02 0.06 0.16 0.34 0.70 1.01 1.11 1.15 1.18 1.21 1.11 0.91 0.78 0.75 0.73 0.64 0.57 0.56 0.51 0.43 0.39 0.38 0.37 0.35 0.33 0.32 0.32 0.32 0.31 0.30 0.32 0.35 0.37"}, "peaks_in_eV_(and_Mb)": {"r²SCAN, whole hole": "536.7 (1.23)", "r²SCAN, half a hole": "537.1 (1.40)", "LAK, whole hole": "536.4 (1.21)"}, "edge_eV": {"r²SCAN, whole hole": 533.35, "r²SCAN, half a hole": 533.58, "LAK, whole hole": 533.29}, "mean_energy_eV": {"r²SCAN, whole hole": 538.88, "r²SCAN, half a hole": 539.42, "LAK, whole hole": 538.85}}, "absorption_with_the_defect": {"cross-section_in_Mb_at_every_0.5_eV_from_528_eV": {"r²SCAN, whole hole": "0.00 0.00 0.00 0.00 0.00 0.00 0.00 0.02 0.06 0.13 0.27 0.48 0.70 0.96 1.12 1.04 0.91 0.93 0.95 0.94 0.95 0.97 0.96 0.82 0.63 0.51 0.45 0.46 0.46 0.43 0.40 0.38 0.36 0.33 0.29 0.27 0.28 0.30 0.32 0.34 0.34", "r²SCAN, half a hole": "0.00 0.00 0.00 0.00 0.00 0.00 0.02 0.04 0.07 0.14 0.26 0.36 0.51 0.73 0.94 0.98 0.98 1.04 1.05 1.05 1.05 1.07 1.21 1.22 0.96 0.76 0.68 0.64 0.61 0.57 0.54 0.51 0.44 0.38 0.33 0.32 0.34 0.36 0.38 0.39 0.40", "LAK, whole hole": "0.00 0.00 0.00 0.00 0.00 0.00 0.00 0.03 0.07 0.14 0.28 0.49 0.71 0.95 1.07 1.00 0.91 0.91 0.88 0.88 0.91 0.95 0.95 0.80 0.61 0.48 0.42 0.42 0.43 0.42 0.40 0.38 0.37 0.33 0.29 0.27 0.27 0.29 0.31 0.33 0.33"}, "peaks_in_eV_(and_Mb)": {"r²SCAN, whole hole": "535.0 (1.12), 538.7 (0.98)", "r²SCAN, half a hole": "539.2 (1.25)", "LAK, whole hole": "535.0 (1.07), 538.7 (0.96)"}, "edge_eV": {"r²SCAN, whole hole": 532.95, "r²SCAN, half a hole": 532.97, "LAK, whole hole": 532.92}, "mean_energy_eV": {"r²SCAN, whole hole": 538.83, "r²SCAN, half a hole": 539.3, "LAK, whole hole": 538.82}}, "change_from_the_perfect_film_eV": {"edge": {"r²SCAN, whole hole": -0.4, "r²SCAN, half a hole": -0.61, "LAK, whole hole": -0.37}, "mean energy": {"r²SCAN, whole hole": -0.05, "r²SCAN, half a hole": -0.12, "LAK, whole hole": -0.03}}, "run_times": ["r²SCAN ground state, with core levels and field gradients, in VASP, 2 runs (173 to 174 atoms): 448 to 453 s each on 16 vCPUs (AMD EPYC).", "r²SCAN single point with a core hole, and its absorption at that density, in VASP, 2 runs (173 to 174 atoms): 1,942 to 2,408 s each on 16 vCPUs (AMD EPYC, Intel Xeon).", "r²SCAN single point with half a core hole, and its absorption at that density, in VASP, 2 runs (173 to 174 atoms): 2,796 to 2,937 s each on 16 vCPUs (AMD EPYC, Intel Xeon).", "LAK single point with a core hole, and its absorption at that density, in VASP, 2 runs (173 to 174 atoms): 2,464 to 2,868 s each on 16 vCPUs (AMD EPYC).", "LAK ground state, with core levels and field gradients, in VASP, 2 runs (173 to 174 atoms): 513 to 911 s each on 16 vCPUs (AMD EPYC)."]}